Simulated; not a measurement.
{"formula": "EuB6", "space_group": "Pm-3m", "property": "Mössbauer parameters", "of": {"nucleus": "151Eu"}, "method": {"name": "r²SCAN", "program": "dft", "known_error": "In our tests its isomer shifts missed 26 measured ones by 1.3 mm/s on average, of a range of 14."}, "notes": ["The parameters are for atoms at rest. Velocities are for the γ ray of 21.54 keV. The coupling is eQVzz, for the ground level's tabulated quadrupole moment Q of +903 mb (Stone, IAEA, INDC(NDS)-0833, 2021).", "The isomer shift is against EuF₃, from the density at the nucleus by a straight line that is fitted to the measured shifts of 26 sites. It spreads the shifts of Eu(II) about half as widely again as they are measured. For Eu(III) it has held only in oxides and a fluoride. Beside Cl and Br, r²SCAN left that ion partly divalent, and its shift 4 mm/s too low. We haven't compared this nucleus's calculated couplings with measured ones.", "Spin–orbit coupling is left out, which can move the gradients at and beside Eu. In our tests it moved some heavy elements' by next to nothing, and Bi's in Bi₂Se₃ by over half.", "The gradients are those of the magnetic state, whose order, uneven filling of the orbitals or slight distortion can give a site a gradient or an asymmetry that the structure's symmetry forbids.", "In a metal, Eu that is really trivalent or of intermediate valence can come out too nearly divalent, with a shift that is several mm/s too low.", "The remaining notes are on the crystal's structure and ground state.", "r²SCAN puts Eu's filled 4f levels too high, which narrows the gap of a compound of divalent Eu or closes it, and its volume can be 5% too small. It also binds trivalent Eu too weakly, by about 0.6 eV for each Eu atom beyond its usual error, in our test against measurement.", "r²SCAN can choose the wrong magnetic order in a metal."], "caution": "Some of these results are doubtful; see the notes after them.", "values": {"sites": {"Eu": {"isomer_shift_mm_per_s": -11.4, "quadrupole_coupling_mm_per_s": -0.07}}}, "structure": {"cell": {"a": 4.153}, "sites": [["Eu", "1a", 0, 0, 0], ["B", "6f", 0.2016, 0.5, 0.5]], "relaxed_in": "r²SCAN", "starting_structure": "a measured one from the Crystallography Open Database"}, "ground_state": {"method": "r²SCAN", "program": "dft", "energy_above_hull_meV_per_atom": 0, "magnetic_order": "antiferromagnetic", "kind_of_order_is_decided_in_this_method": false}, "notes_on_the_results": {"notes": ["At Eu, a coarser mesh of k-points changes the quadrupole coupling by 0.07 mm/s.", "So its gradient, in 10²¹ V/m², isn't given as a value: Vzz = −0.054 along ⟨100⟩ and η = 0.", "No hyperfine field is given, since in our tests at Eu and Gd its contact part was 3 to 8 times the whole measured field.", "The structure's symmetry would allow no gradient at Eu, but the magnetic order, or a distortion too slight to be shown, breaks that symmetry.", "The remaining notes are on the crystal's structure and ground state.", "The magnetic order is undecided, since the lowest states are too close to rank with confidence."]}, "run_times": {"this_property": ["r²SCAN single point with electric field gradients, 2 runs (28 atoms, spin-polarised): 26 s (196 k-points) and 44 s (324 k-points) on 16 vCPUs (AMD EPYC)."]}}